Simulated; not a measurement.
{"formula": "Sc3Ni2IrSn3", "space_group": "P-62m", "property": "Mössbauer parameters", "of": {"nucleus": "119Sn"}, "method": {"name": "r²SCAN", "program": "dft", "known_error": "In our tests its isomer shifts missed 27 measured ones by 0.12 mm/s on average, and its splittings were typically a quarter off, and too large for tin(II)."}, "notes": ["The parameters are for atoms at rest. Velocities are for the γ ray of 23.87 keV. The splitting has the sign of eQVzz, for the excited level's tabulated quadrupole moment Q of −132 mb (Stone, IAEA, INDC(NDS)-0833, 2021).", "The isomer shift is against CaSnO₃ or SnO₂, from the density at the nucleus by a straight line that is fitted to the measured shifts of 27 sites. How well it ranks similar crystals hasn't been tested.", "Spin–orbit coupling is left out, which can move the gradients at and beside Ir and Sn. In our tests it moved some heavy elements' by next to nothing, and Bi's in Bi₂Se₃ by over half."], "values": {"sites": {"Sn": {"isomer_shift_mm_per_s": 1.58, "quadrupole_splitting_mm_per_s": -0.85, "Vzz_1e21_V_per_m2": 9.84, "asymmetry": 0.49, "Vzz_axis": "along c"}}}, "structure": {"cell": {"a": 7.267, "c": 3.59}, "sites": [["Sc", "3f", 0.3925, 0, 0], ["Ni", "2d", "1/3", "2/3", 0.5], ["Ir", "1a", 0, 0, 0], ["Sn", "3g", 0.7192, 0, 0.5]], "relaxed_in": "r²SCAN", "starting_structure": "a calculated one from the Open Quantum Materials Database"}, "ground_state": {"method": "r²SCAN", "program": "dft", "energy_above_hull_meV_per_atom": 41, "magnetic_order": "none"}, "notes_on_the_results": {"notes": ["By Löwdin's projections, Sn's valence shell holds 1.39 s and 3.18 p electrons, of which the p orbital along the axis of Vzz holds 0.97 electrons, and the two across it 1.10 each on average. These counts move charge from anions to cations, so they compare only between sites with like neighbours, and to about 0.03 electron. In our tests an imbalance of under 0.2 electron followed the gradient poorly. In a few test crystals an s electron was worth about +3.6 mm/s of shift, and a p electron −0.4."]}, "run_times": {"this_property": ["r²SCAN single point with electric field gradients (9 atoms, 3,312 k-points): 22 s on 16 vCPUs (AMD EPYC).", "r²SCAN single point with electric field gradients (9 atoms, 1,458 k-points): 38 s on 4 vCPUs (AMD EPYC).", "r²SCAN single point (9 atoms, 686 k-points): 31 s on 4 vCPUs (AMD EPYC).", "Together these used 10 vCPU-minutes."]}}